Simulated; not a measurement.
{"formula": "HfTi5Rh6", "space_group": "Immm", "property": "Bader charges", "method": {"name": "r²SCAN, with Bader's analysis of the density", "program": "our DFT code", "known_error": "In our tests on over 100 crystals, our DFT code's and VASP's mean charges of an element differed by 0.01 e in the median, and by about 0.3 e at most, in perchlorates, where our DFT code's match a calculation with all the electrons."}, "notes": ["Sites are numbered by element in the order of the structure's list, and are given only where an element's atoms differ by 0.05 e or more.", "A Bader charge is not an oxidation state: in a salt it's usually smaller, and in an alloy it also counts how the atoms share the space.", "Our own script averages the atoms' charges, and gives any maximum of the density on a bond between two like atoms of a non-metal or metalloid to those atoms.", "Electrons between the atoms, as in an electride, count as an atom's unless the density has a maximum there.", "The values leave out spin–orbit coupling."], "caution": "The crystal's structure or ground state is in some doubt; see the notes after the results.", "values": {"mean_charges_e": {"Hf": 1.43, "Ti": 1.41, "Rh": -1.42}, "charges_of_unlike_sites_e": {"Ti1": 1.5, "Ti2": 1.47, "Ti3": 1.32}, "mean_basin_volumes_Å3": {"Hf": 13.6, "Ti": 9.7, "Rh": 19.9}}, "structure": {"cell": {"a": 4.224, "b": 6.9, "c": 12.445}, "sites": [["Hf", "2a", 0, 0, 0], ["Ti", "2d", 0.5, 0, 0.5], ["Ti", "4i", 0, 0, 0.3186], ["Ti", "4j", 0.5, 0, 0.1562], ["Rh", "4h", 0, 0.2163, 0.5], ["Rh", "8l", 0, 0.2719, 0.168]], "relaxed_in": "r²SCAN", "starting_structure": "a calculated one from the Alexandria database"}, "ground_state": {"method": "r²SCAN", "program": "our DFT code", "energy_above_hull_meV_per_atom": 22, "magnetic_order": "antiferromagnetic"}, "notes_on_the_results": {"notes": ["The remaining notes are on the crystal's structure and ground state.", "Only some starts reach its moments, and DFT often gives such a metal moments that the real one lacks, so this one's may not be real."]}, "run_times": {"this_property": ["Our DFT code, r²SCAN single point with Bader charges, 2 runs (24 atoms, 240 k-points, spin-polarised): 98 s to 2.8 min each on 16 vCPUs (AMD EPYC)."]}}